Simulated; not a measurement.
{"material": "amorphous Ge₀.₆Zr₀.₄O₂ on GaN", "family": "amorphous insulators on GaN and silicon carbide", "design": {"channel": "GaN", "host": "Ge", "guest": "Zr", "share": 0.4, "nitrogen": 0}, "what": "one periodic stack of amorphous Ge₀.₆Zr₀.₄O₂ and GaN(0001), with two interfaces", "formula": "Ga120Zr15Ge23H18N120O85", "method": "Quenched from the melt with the learned potential PET-MAD, and partly relaxed in r²SCAN with the channel's inner planes held. The barriers use this stack's line-up, HSE06 edges for the channel, and dielectric-dependent PBE0 edges for the vibrating glass. The channel is two mirrored halves, whose backs are capped with hydrogen and face each other across a gap.", "check_against_measurements": {"summary": "Barriers for holes were compared with 18 photoemission values from three groups, mostly of simple oxides on GaN. A change of insulator within one group's values was 0.63 eV off, against 1.03 eV for predicting no change, but among the metal oxides alone it was hardly better than predicting no change. Barriers for electrons failed the same check (1.6 eV off, no better than no change), and oxynitrides, the interface's own dipole and the other properties are unchecked.", "properties": {"barrier for holes": {"bar": "missed, with an error in a change of 0.63 eV, where 0.5 was allowed and predicting no change gives 1.03", "least_change_taken_as_resolved": "0.65 eV"}}, "failed": {"barrier for electrons": "an error in a change of 1.63 eV, against a bar of 0.50 and 1.60 for predicting no change"}}, "known_limit": "Against 12 measured cases on GaN and SiC, ten of this method's conduction edges were within about 0.8 eV, as often high as low. MgO's was about 3 eV too low, and that of an oxide of Al and Ti 1.5 eV too high. So a change in the barrier for electrons between insulators was no better than predicting none.", "caveats": ["By our own rule, a cell is partly crystallised if its cations' strongest Bragg peak is over half a perfect crystal's. Glassy ones have 0.15 to 0.4 of it, and some lie between.", "The hybrid's gaps of these glasses can miss those of real films by about 2 eV either way. Silica's is 9.9 eV against a measured 8.9 (Afanas'ev and Stesmans, 2000), and MgO's barriers on GaN are 2.3 eV for holes and 0.1 for electrons, against a measured 1.2 and 2.8 (Supardan and colleagues, 2019)."], "quench_ps": 13.8, "partly_crystallised": false, "strongest_bragg_peak_of_the_cations": 0.219, "barriers_ev": {"electrons": 1.536, "holes": 1.646}, "r2scan_gap_at_one_k_point_ev": 2.391, "largest_force_left_ev_angstrom": 0.075, "structure_from_learned_potential": {"lattice_angstrom": [[9.567, 5.524, 0.0], [-9.567, 5.524, 0.0], [0.0, 0.0, 48.914]], "sites_fractional": [["Ga", 0.0038, 0.5015, 0.5724], ["Ga", 0.163, 0.8273, 0.5751], ["Ga", 0.0014, 0.0025, 0.572], ["Ga", 0.1685, 0.3343, 0.5736], ["Ga", 0.3346, 0.6679, 0.5726], ["Ga", 0.3341, 0.1644, 0.5731], ["Ga", 0.5006, 0.502, 0.5748], ["Ga", 0.6643, 0.8333, 0.5715], ["Ga", 0.5022, 0.0014, 0.573], ["Ga", 0.6715, 0.3359, 0.5749], ["Ga", 0.8354, 0.6759, 0.5758], ["Ga", 0.8345, 0.1727, 0.5714], ["N", 0.1684, 0.6667, 0.5601], ["N", 0.3307, 0.9946, 0.5613], ["N", 0.1675, 0.1672, 0.5597], ["N", 0.334, 0.4997, 0.5603], ["N", 0.4994, 0.8346, 0.559], ["N", 0.5028, 0.3352, 0.562], ["N", 0.6675, 0.6672, 0.5603], ["N", 0.8336, 0.0019, 0.5606], ["N", 0.6667, 0.1703, 0.5593], ["N", 0.8376, 0.5087, 0.5618], ["N", 0.0019, 0.8364, 0.5607], ["N", 0.0037, 0.336, 0.5596], ["Ga", 0.1672, 0.667, 0.5204], ["Ga", 0.3326, 0.9986, 0.5211], ["Ga", 0.167, 0.167, 0.5203], ["Ga", 0.3337, 0.4999, 0.5207], ["Ga", 0.4996, 0.8335, 0.5199], ["Ga", 0.5009, 0.334, 0.5214], ["Ga", 0.6669, 0.666, 0.5207], ["Ga", 0.8333, 0.0001, 0.5203], ["Ga", 0.6661, 0.1674, 0.5202], ["Ga", 0.8336, 0.5015, 0.5214], ["Ga", 0.0001, 0.833, 0.5208], ["Ga", 0.0012, 0.334, 0.5201], ["N", 0.0, 0.5, 0.5074], ["N", 0.1667, 0.8333, 0.5074], ["N", 0.0, 0.0, 0.5074], ["N", 0.1667, 0.3333, 0.5074], ["N", 0.3333, 0.6667, 0.5074], ["N", 0.3333, 0.1667, 0.5074], ["N", 0.5, 0.5, 0.5074], ["N", 0.6667, 0.8333, 0.5074], ["N", 0.5, 0.0, 0.5074], ["N", 0.6667, 0.3333, 0.5074], ["N", 0.8333, 0.6667, 0.5074], ["N", 0.8333, 0.1667, 0.5074], ["Ga", 0.0, 0.5, 0.4674], ["Ga", 0.1667, 0.8333, 0.4674], ["Ga", 0.0, 0.0, 0.4674], ["Ga", 0.1667, 0.3333, 0.4674], ["Ga", 0.3333, 0.6667, 0.4674], ["Ga", 0.3333, 0.1667, 0.4674], ["Ga", 0.5, 0.5, 0.4674], ["Ga", 0.6667, 0.8333, 0.4674], ["Ga", 0.5, 0.0, 0.4674], ["Ga", 0.6667, 0.3333, 0.4674], ["Ga", 0.8333, 0.6667, 0.4674], ["Ga", 0.8333, 0.1667, 0.4674], ["N", 0.1667, 0.6667, 0.4543], ["N", 0.3333, 1.0, 0.4543], ["N", 0.1667, 0.1667, 0.4543], ["N", 0.3333, 0.5, 0.4543], ["N", 0.5, 0.8333, 0.4543], ["N", 0.5, 0.3333, 0.4543], ["N", 0.6667, 0.6667, 0.4543], ["N", 0.8333, 1.0, 0.4543], ["N", 0.6667, 0.1667, 0.4543], ["N", 0.8333, 0.5, 0.4543], ["N", 0.0, 0.8333, 0.4543], ["N", 1.0, 0.3333, 0.4543], ["Ga", 0.1667, 0.6667, 0.4143], ["Ga", 0.3333, 1.0, 0.4143], ["Ga", 0.1667, 0.1667, 0.4143], ["Ga", 0.3333, 0.5, 0.4143], ["Ga", 0.5, 0.8333, 0.4143], ["Ga", 0.5, 0.3333, 0.4143], ["Ga", 0.6667, 0.6667, 0.4143], ["Ga", 0.8333, 1.0, 0.4143], ["Ga", 0.6667, 0.1667, 0.4143], ["Ga", 0.8333, 0.5, 0.4143], ["Ga", 0.0, 0.8333, 0.4143], ["Ga", 1.0, 0.3333, 0.4143], ["N", 0.0, 0.5, 0.4012], ["N", 0.1667, 0.8333, 0.4012], ["N", 0.0, 0.0, 0.4012], ["N", 0.1667, 0.3333, 0.4012], ["N", 0.3333, 0.6667, 0.4012], ["N", 0.3333, 0.1667, 0.4012], ["N", 0.5, 0.5, 0.4012], ["N", 0.6667, 0.8333, 0.4012], ["N", 0.5, 0.0, 0.4012], ["N", 0.6667, 0.3333, 0.4012], ["N", 0.8333, 0.6667, 0.4012], ["N", 0.8333, 0.1667, 0.4012], ["Ga", 0.0, 0.5, 0.3612], ["Ga", 0.1667, 0.8333, 0.3612], ["Ga", 0.0, 0.0, 0.3612], ["Ga", 0.1667, 0.3333, 0.3612], ["Ga", 0.3333, 0.6667, 0.3612], ["Ga", 0.3333, 0.1667, 0.3612], ["Ga", 0.5, 0.5, 0.3612], ["Ga", 0.6667, 0.8333, 0.3612], ["Ga", 0.5, 0.0, 0.3612], ["Ga", 0.6667, 0.3333, 0.3612], ["Ga", 0.8333, 0.6667, 0.3612], ["Ga", 0.8333, 0.1667, 0.3612], ["N", 0.1667, 0.6667, 0.3481], ["N", 0.3333, 1.0, 0.3481], ["N", 0.1667, 0.1667, 0.3481], ["N", 0.3333, 0.5, 0.3481], ["N", 0.5, 0.8333, 0.3481], ["N", 0.5, 0.3333, 0.3481], ["N", 0.6667, 0.6667, 0.3481], ["N", 0.8333, 1.0, 0.3481], ["N", 0.6667, 0.1667, 0.3481], ["N", 0.8333, 0.5, 0.3481], ["N", 0.0, 0.8333, 0.3481], ["N", 1.0, 0.3333, 0.3481], ["H", 0.3333, 1.0, 0.3273], ["H", 0.1667, 0.1667, 0.3273], ["H", 0.3333, 0.5, 0.3273], ["H", 0.5, 0.8333, 0.3273], ["H", 0.6667, 0.6667, 0.3273], ["H", 0.6667, 0.1667, 0.3273], ["H", 0.8333, 0.5, 0.3273], ["H", 0.0, 0.8333, 0.3273], ["H", 1.0, 0.3333, 0.3273], ["Ga", 0.9987, 0.5013, 0.0], ["Ga", 0.17, 0.8362, 0.0024], ["Ga", 0.9993, 0.993, 0.997], ["Ga", 0.168, 0.3338, 0.0059], ["Ga", 0.3327, 0.6678, 0.9982], ["Ga", 0.3391, 0.1706, 0.0017], ["Ga", 0.5027, 0.4999, 0.0006], ["Ga", 0.6661, 0.835, 0.9995], ["Ga", 0.5006, 0.9997, 0.9992], ["Ga", 0.6667, 0.3329, 0.0008], ["Ga", 0.8318, 0.6663, 0.9999], ["Ga", 0.8334, 0.1652, 0.9987], ["N", 0.1663, 0.6648, 0.0128], ["N", 0.337, 0.0019, 0.0145], ["N", 0.1647, 0.1641, 0.0122], ["N", 0.3336, 0.5028, 0.0131], ["N", 0.4966, 0.832, 0.013], ["N", 0.5037, 0.336, 0.0146], ["N", 0.6652, 0.6685, 0.0132], ["N", 0.8373, 0.0009, 0.0119], ["N", 0.6667, 0.1635, 0.013], ["N", 0.8346, 0.5017, 0.0137], ["N", 0.0004, 0.832, 0.0135], ["N", 0.0007, 0.3347, 0.0132], ["Ga", 0.1669, 0.666, 0.0528], ["Ga", 0.3348, 0.0001, 0.0536], ["Ga", 0.1657, 0.1641, 0.0532], ["Ga", 0.335, 0.5024, 0.0534], ["Ga", 0.4995, 0.8335, 0.0526], ["Ga", 0.5011, 0.3339, 0.0536], ["Ga", 0.6667, 0.6673, 0.0529], ["Ga", 0.8342, 0.0002, 0.0521], ["Ga", 0.6662, 0.1656, 0.0527], ["Ga", 0.8335, 0.5007, 0.0531], ["Ga", 0.9996, 0.8331, 0.053], ["Ga", 0.9984, 0.3334, 0.0535], ["N", 0.0, 0.5, 0.0662], ["N", 0.1667, 0.8333, 0.0662], ["N", 0.0, 0.0, 0.0662], ["N", 0.1667, 0.3333, 0.0662], ["N", 0.3333, 0.6667, 0.0662], ["N", 0.3333, 0.1667, 0.0662], ["N", 0.5, 0.5, 0.0662], ["N", 0.6667, 0.8333, 0.0662], ["N", 0.5, 0.0, 0.0662], ["N", 0.6667, 0.3333, 0.0662], ["N", 0.8333, 0.6667, 0.0662], ["N", 0.8333, 0.1667, 0.0662], ["Ga", 0.0, 0.5, 0.1062], ["Ga", 0.1667, 0.8333, 0.1062], ["Ga", 0.0, 0.0, 0.1062], ["Ga", 0.1667, 0.3333, 0.1062], ["Ga", 0.3333, 0.6667, 0.1062], ["Ga", 0.3333, 0.1667, 0.1062], ["Ga", 0.5, 0.5, 0.1062], ["Ga", 0.6667, 0.8333, 0.1062], ["Ga", 0.5, 0.0, 0.1062], ["Ga", 0.6667, 0.3333, 0.1062], ["Ga", 0.8333, 0.6667, 0.1062], ["Ga", 0.8333, 0.1667, 0.1062], ["N", 0.1667, 0.6667, 0.1193], ["N", 0.3333, 1.0, 0.1193], ["N", 0.1667, 0.1667, 0.1193], ["N", 0.3333, 0.5, 0.1193], ["N", 0.5, 0.8333, 0.1193], ["N", 0.5, 0.3333, 0.1193], ["N", 0.6667, 0.6667, 0.1193], ["N", 0.8333, 1.0, 0.1193], ["N", 0.6667, 0.1667, 0.1193], ["N", 0.8333, 0.5, 0.1193], ["N", 0.0, 0.8333, 0.1193], ["N", 1.0, 0.3333, 0.1193], ["Ga", 0.1667, 0.6667, 0.1593], ["Ga", 0.3333, 1.0, 0.1593], ["Ga", 0.1667, 0.1667, 0.1593], ["Ga", 0.3333, 0.5, 0.1593], ["Ga", 0.5, 0.8333, 0.1593], ["Ga", 0.5, 0.3333, 0.1593], ["Ga", 0.6667, 0.6667, 0.1593], ["Ga", 0.8333, 1.0, 0.1593], ["Ga", 0.6667, 0.1667, 0.1593], ["Ga", 0.8333, 0.5, 0.1593], ["Ga", 0.0, 0.8333, 0.1593], ["Ga", 1.0, 0.3333, 0.1593], ["N", 0.0, 0.5, 0.1724], ["N", 0.1667, 0.8333, 0.1724], ["N", 0.0, 0.0, 0.1724], ["N", 0.1667, 0.3333, 0.1724], ["N", 0.3333, 0.6667, 0.1724], ["N", 0.3333, 0.1667, 0.1724], ["N", 0.5, 0.5, 0.1724], ["N", 0.6667, 0.8333, 0.1724], ["N", 0.5, 0.0, 0.1724], ["N", 0.6667, 0.3333, 0.1724], ["N", 0.8333, 0.6667, 0.1724], ["N", 0.8333, 0.1667, 0.1724], ["Ga", 0.0, 0.5, 0.2124], ["Ga", 0.1667, 0.8333, 0.2124], ["Ga", 0.0, 0.0, 0.2124], ["Ga", 0.1667, 0.3333, 0.2124], ["Ga", 0.3333, 0.6667, 0.2124], ["Ga", 0.3333, 0.1667, 0.2124], ["Ga", 0.5, 0.5, 0.2124], ["Ga", 0.6667, 0.8333, 0.2124], ["Ga", 0.5, 0.0, 0.2124], ["Ga", 0.6667, 0.3333, 0.2124], ["Ga", 0.8333, 0.6667, 0.2124], ["Ga", 0.8333, 0.1667, 0.2124], ["N", 0.1667, 0.6667, 0.2255], ["N", 0.3333, 1.0, 0.2255], ["N", 0.1667, 0.1667, 0.2255], ["N", 0.3333, 0.5, 0.2255], ["N", 0.5, 0.8333, 0.2255], ["N", 0.5, 0.3333, 0.2255], ["N", 0.6667, 0.6667, 0.2255], ["N", 0.8333, 1.0, 0.2255], ["N", 0.6667, 0.1667, 0.2255], ["N", 0.8333, 0.5, 0.2255], ["N", 0.0, 0.8333, 0.2255], ["N", 1.0, 0.3333, 0.2255], ["H", 0.3333, 1.0, 0.2463], ["H", 0.1667, 0.1667, 0.2463], ["H", 0.3333, 0.5, 0.2463], ["H", 0.5, 0.8333, 0.2463], ["H", 0.6667, 0.6667, 0.2463], ["H", 0.6667, 0.1667, 0.2463], ["H", 0.8333, 0.5, 0.2463], ["H", 0.0, 0.8333, 0.2463], ["H", 1.0, 0.3333, 0.2463], ["O", 0.7969, 0.9154, 0.6528], ["O", 0.7283, 0.6589, 0.6748], ["O", 0.4252, 0.4185, 0.7654], ["O", 0.8549, 0.5323, 0.8756], ["O", 0.9926, 0.4964, 0.9611], ["O", 0.426, 0.7158, 0.8176], ["Ge", 0.0661, 0.6355, 0.6341], ["O", 0.104, 0.9539, 0.8122], ["O", 0.2841, 0.0279, 0.9176], ["O", 0.009, 0.9662, 0.9603], ["Ge", 0.8467, 0.3397, 0.7862], ["O", 0.1219, 0.5522, 0.9034], ["Zr", 0.7835, 0.6158, 0.8495], ["O", 0.9987, 0.0953, 0.8452], ["O", 0.1753, 0.7685, 0.8655], ["Ge", 0.1469, 0.0081, 0.6766], ["Ge", 0.8451, 0.3567, 0.6284], ["O", 0.5612, 0.9966, 0.6654], ["Ge", 0.477, 0.462, 0.9314], ["Zr", 0.4957, 0.8221, 0.9375], ["Zr", 0.23, 0.449, 0.8886], ["O", 0.6125, 0.0642, 0.7197], ["O", 0.1871, 0.3047, 0.8009], ["O", 0.6731, 0.8436, 0.7078], ["O", 0.9371, 0.6094, 0.8254], ["O", 0.7994, 0.2275, 0.6547], ["O", 0.5988, 0.8872, 0.7612], ["O", 0.5965, 0.43, 0.8552], ["O", 0.8894, 0.2503, 0.8114], ["Ge", 0.1744, 0.1449, 0.7319], ["O", 0.5412, 0.6453, 0.9232], ["O", 0.6898, 0.3416, 0.9644], ["O", 0.1694, 0.3118, 0.6109], ["O", 0.7141, 0.3737, 0.7984], ["O", 0.5075, 0.215, 0.7597], ["O", 0.8254, 0.3867, 0.7048], ["Zr", 0.3157, 0.9516, 0.8834], ["O", 0.2643, 0.3428, 0.8573], ["Ge", 0.9282, 0.8084, 0.9421], ["Ge", 0.0545, 0.9749, 0.8451], ["O", 0.0434, 0.3738, 0.8677], ["O", 0.3069, 0.1418, 0.6099], ["O", 0.322, 0.6738, 0.9598], ["Ge", 0.4914, 0.6748, 0.6226], ["O", 0.3441, 0.6741, 0.6101], ["Zr", 0.6805, 0.0265, 0.6315], ["O", 0.9727, 0.5039, 0.7747], ["O", 0.6402, 0.8574, 0.9637], ["O", 0.5755, 0.09, 0.8058], ["Ge", 0.2546, 0.3873, 0.7702], ["Ge", 0.0175, 0.9342, 0.7814], ["O", 0.1987, 0.7479, 0.7934], ["Ge", 0.6726, 0.7773, 0.6758], ["O", 0.1539, 0.0337, 0.759], ["Zr", 0.5157, 0.7804, 0.8536], ["O", 0.7839, 0.1967, 0.7644], ["O", 0.4193, 0.2233, 0.8151], ["Ge", 0.8294, 0.336, 0.9496], ["O", 0.9475, 0.7523, 0.775], ["Ge", 0.9058, 0.8627, 0.6336], ["O", 0.1451, 0.2793, 0.7434], ["O", 0.1003, 0.7665, 0.6105], ["Ge", 0.015, 0.6599, 0.7923], ["Zr", 0.3622, 0.8503, 0.6761], ["O", 0.0226, 0.742, 0.9249], ["Ge", 0.5462, 0.2272, 0.7941], ["Zr", 0.7345, 0.4895, 0.691], ["Zr", 0.3921, 0.2627, 0.8528], ["O", 0.7974, 0.3214, 0.9151], ["Ge", 0.6257, 0.0811, 0.8408], ["O", 0.6058, 0.8714, 0.8987], ["O", 0.3083, 0.3847, 0.9174], ["O", 0.2, 0.6922, 0.6577], ["O", 0.0157, 0.4807, 0.6112], ["O", 0.4766, 0.9479, 0.8587], ["O", 0.4515, 0.4563, 0.9657], ["O", 0.0705, 0.0316, 0.706], ["O", 0.3535, 0.1619, 0.9654], ["O", 0.8542, 0.2026, 0.9623], ["O", 0.9021, 0.5198, 0.6506], ["Ge", 0.1812, 0.173, 0.6233], ["O", 0.5973, 0.3078, 0.6775], ["O", 0.0097, 0.0159, 0.612], ["O", 0.4709, 0.1739, 0.8782], ["O", 0.9212, 0.8141, 0.8555], ["O", 0.8115, 0.6743, 0.9633], ["O", 0.6864, 0.9664, 0.83], ["O", 0.1391, 0.5223, 0.8263], ["O", 0.346, 0.2311, 0.7193], ["O", 0.5049, 0.5336, 0.6119], ["O", 0.7197, 0.2323, 0.8582], ["O", 0.3322, 0.8241, 0.9154], ["Zr", 0.0668, 0.2879, 0.8325], ["O", 0.532, 0.0131, 0.6096], ["Ge", 0.3287, 0.0115, 0.9503], ["O", 0.6523, 0.7022, 0.8663], ["Zr", 0.688, 0.2026, 0.6901], ["O", 0.845, 0.8317, 0.9131], ["O", 0.2176, 0.0492, 0.8618], ["O", 0.1801, 0.1591, 0.6585], ["O", 0.2662, 0.551, 0.7716], ["O", 0.6261, 0.4683, 0.725], ["Ge", 0.4826, 0.3395, 0.7416], ["Ge", 0.679, 0.7621, 0.901], ["Ge", 0.5656, 0.8931, 0.7266], ["O", 0.4777, 0.9892, 0.9598], ["O", 0.3604, 0.6312, 0.8734], ["O", 0.8877, 0.9792, 0.7823], ["O", 0.5847, 0.4183, 0.9138], ["O", 0.5084, 0.7203, 0.6582], ["O", 0.1984, 0.8489, 0.965], ["Ge", 0.2629, 0.6345, 0.8018], ["O", 0.8346, 0.1912, 0.6087], ["O", 0.8227, 0.7228, 0.6121], ["Zr", 0.148, 0.6722, 0.9354], ["O", 0.3982, 0.7938, 0.712], ["Zr", 0.6714, 0.3376, 0.8882], ["Zr", 0.7375, 0.0263, 0.7868], ["Zr", 0.052, 0.5707, 0.8616], ["O", 0.64, 0.8359, 0.6094], ["O", 0.0191, 0.8603, 0.6583], ["O", 0.2797, 0.9706, 0.682], ["O", 0.7045, 0.3519, 0.6116]]}, "structure_after_r2scan": {"lattice_angstrom": [[9.567, 5.524, 0.0], [-9.567, 5.524, 0.0], [0.0, 0.0, 48.914]], "sites_fractional": [["Ga", 0.0027, 0.5003, 0.5725], ["Ga", 0.1615, 0.8259, 0.5752], ["Ga", 0.0004, 0.0013, 0.5721], ["Ga", 0.1676, 0.3332, 0.5737], ["Ga", 0.3337, 0.667, 0.5726], ["Ga", 0.3331, 0.1632, 0.5732], ["Ga", 0.4996, 0.5008, 0.5748], ["Ga", 0.6631, 0.8321, 0.5715], ["Ga", 0.5013, 0.0004, 0.5729], ["Ga", 0.6702, 0.335, 0.5747], ["Ga", 0.8341, 0.6748, 0.5757], ["Ga", 0.8335, 0.1713, 0.5714], ["N", 0.1673, 0.6657, 0.5602], ["N", 0.3295, 0.9937, 0.5614], ["N", 0.1665, 0.1662, 0.5598], ["N", 0.333, 0.4987, 0.5604], ["N", 0.4985, 0.8335, 0.559], ["N", 0.5015, 0.334, 0.562], ["N", 0.6664, 0.6663, 0.5603], ["N", 0.8326, 0.0008, 0.5607], ["N", 0.6659, 0.1695, 0.5592], ["N", 0.8368, 0.5076, 0.5618], ["N", 0.001, 0.8355, 0.5607], ["N", 0.0028, 0.335, 0.5598], ["Ga", 0.1671, 0.667, 0.5205], ["Ga", 0.3324, 0.9985, 0.5211], ["Ga", 0.1668, 0.167, 0.5203], ["Ga", 0.3335, 0.4997, 0.5207], ["Ga", 0.4995, 0.8335, 0.5199], ["Ga", 0.5007, 0.3339, 0.5214], ["Ga", 0.6667, 0.6659, 0.5207], ["Ga", 0.8332, 0.0, 0.5203], ["Ga", 0.666, 0.1672, 0.5201], ["Ga", 0.8336, 0.5015, 0.5213], ["Ga", 0.0001, 0.833, 0.5208], ["Ga", 0.0012, 0.334, 0.5202], ["N", 0.0, 0.5, 0.5074], ["N", 0.1667, 0.8333, 0.5074], ["N", 0.0, 0.0, 0.5074], ["N", 0.1667, 0.3333, 0.5074], ["N", 0.3333, 0.6667, 0.5074], ["N", 0.3333, 0.1667, 0.5074], ["N", 0.5, 0.5, 0.5074], ["N", 0.6667, 0.8333, 0.5074], ["N", 0.5, 0.0, 0.5074], ["N", 0.6667, 0.3333, 0.5074], ["N", 0.8333, 0.6667, 0.5074], ["N", 0.8333, 0.1667, 0.5074], ["Ga", 0.0, 0.5, 0.4674], ["Ga", 0.1667, 0.8333, 0.4674], ["Ga", 0.0, 0.0, 0.4674], ["Ga", 0.1667, 0.3333, 0.4674], ["Ga", 0.3333, 0.6667, 0.4674], ["Ga", 0.3333, 0.1667, 0.4674], ["Ga", 0.5, 0.5, 0.4674], ["Ga", 0.6667, 0.8333, 0.4674], ["Ga", 0.5, 0.0, 0.4674], ["Ga", 0.6667, 0.3333, 0.4674], ["Ga", 0.8333, 0.6667, 0.4674], ["Ga", 0.8333, 0.1667, 0.4674], ["N", 0.1667, 0.6667, 0.4543], ["N", 0.3333, 1.0, 0.4543], ["N", 0.1667, 0.1667, 0.4543], ["N", 0.3333, 0.5, 0.4543], ["N", 0.5, 0.8333, 0.4543], ["N", 0.5, 0.3333, 0.4543], ["N", 0.6667, 0.6667, 0.4543], ["N", 0.8333, 1.0, 0.4543], ["N", 0.6667, 0.1667, 0.4543], ["N", 0.8333, 0.5, 0.4543], ["N", 0.0, 0.8333, 0.4543], ["N", 1.0, 0.3333, 0.4543], ["Ga", 0.1667, 0.6667, 0.4143], ["Ga", 0.3333, 1.0, 0.4143], ["Ga", 0.1667, 0.1667, 0.4143], ["Ga", 0.3333, 0.5, 0.4143], ["Ga", 0.5, 0.8333, 0.4143], ["Ga", 0.5, 0.3333, 0.4143], ["Ga", 0.6667, 0.6667, 0.4143], ["Ga", 0.8333, 1.0, 0.4143], ["Ga", 0.6667, 0.1667, 0.4143], ["Ga", 0.8333, 0.5, 0.4143], ["Ga", 0.0, 0.8333, 0.4143], ["Ga", 1.0, 0.3333, 0.4143], ["N", 0.0, 0.5, 0.4012], ["N", 0.1667, 0.8333, 0.4012], ["N", 0.0, 0.0, 0.4012], ["N", 0.1667, 0.3333, 0.4012], ["N", 0.3333, 0.6667, 0.4012], ["N", 0.3333, 0.1667, 0.4012], ["N", 0.5, 0.5, 0.4012], ["N", 0.6667, 0.8333, 0.4012], ["N", 0.5, 0.0, 0.4012], ["N", 0.6667, 0.3333, 0.4012], ["N", 0.8333, 0.6667, 0.4012], ["N", 0.8333, 0.1667, 0.4012], ["Ga", 0.0, 0.5, 0.3612], ["Ga", 0.1667, 0.8333, 0.3612], ["Ga", 0.0, 0.0, 0.3612], ["Ga", 0.1667, 0.3333, 0.3612], ["Ga", 0.3333, 0.6667, 0.3612], ["Ga", 0.3333, 0.1667, 0.3612], ["Ga", 0.5, 0.5, 0.3612], ["Ga", 0.6667, 0.8333, 0.3612], ["Ga", 0.5, 0.0, 0.3612], ["Ga", 0.6667, 0.3333, 0.3612], ["Ga", 0.8333, 0.6667, 0.3612], ["Ga", 0.8333, 0.1667, 0.3612], ["N", 0.1667, 0.6667, 0.3481], ["N", 0.3333, 1.0, 0.3481], ["N", 0.1667, 0.1667, 0.3481], ["N", 0.3333, 0.5, 0.3481], ["N", 0.5, 0.8333, 0.3481], ["N", 0.5, 0.3333, 0.3481], ["N", 0.6667, 0.6667, 0.3481], ["N", 0.8333, 1.0, 0.3481], ["N", 0.6667, 0.1667, 0.3481], ["N", 0.8333, 0.5, 0.3481], ["N", 0.0, 0.8333, 0.3481], ["N", 1.0, 0.3333, 0.3481], ["H", 0.3333, 1.0, 0.3273], ["H", 0.1667, 0.1667, 0.3273], ["H", 0.3333, 0.5, 0.3273], ["H", 0.5, 0.8333, 0.3273], ["H", 0.6667, 0.6667, 0.3273], ["H", 0.6667, 0.1667, 0.3273], ["H", 0.8333, 0.5, 0.3273], ["H", 0.0, 0.8333, 0.3273], ["H", 1.0, 0.3333, 0.3273], ["Ga", 0.9985, 0.501, 0.0], ["Ga", 0.1695, 0.8358, 0.0024], ["Ga", 0.9992, 0.9927, 0.9971], ["Ga", 0.1678, 0.3337, 0.0058], ["Ga", 0.3324, 0.6673, 0.9982], ["Ga", 0.3389, 0.1705, 0.0016], ["Ga", 0.5021, 0.4993, 0.0004], ["Ga", 0.6658, 0.8348, 0.9993], ["Ga", 0.5004, 0.9998, 0.9992], ["Ga", 0.667, 0.3328, 0.0008], ["Ga", 0.8314, 0.6662, 0.9999], ["Ga", 0.8335, 0.1652, 0.9989], ["N", 0.1662, 0.6647, 0.0128], ["N", 0.3369, 0.0016, 0.0144], ["N", 0.1647, 0.1639, 0.0121], ["N", 0.3338, 0.5028, 0.0131], ["N", 0.4965, 0.8322, 0.0129], ["N", 0.5036, 0.3357, 0.0144], ["N", 0.665, 0.6682, 0.013], ["N", 0.8372, 0.0006, 0.0118], ["N", 0.6666, 0.1633, 0.013], ["N", 0.8346, 0.5017, 0.0136], ["N", 0.0003, 0.8318, 0.0135], ["N", 0.0007, 0.3348, 0.0132], ["Ga", 0.1668, 0.6661, 0.0528], ["Ga", 0.3348, 0.0001, 0.0535], ["Ga", 0.1656, 0.1641, 0.0531], ["Ga", 0.335, 0.5024, 0.0534], ["Ga", 0.4995, 0.8336, 0.0526], ["Ga", 0.5012, 0.334, 0.0535], ["Ga", 0.6667, 0.6673, 0.0528], ["Ga", 0.8341, 0.0, 0.0521], ["Ga", 0.666, 0.1656, 0.0527], ["Ga", 0.8334, 0.5007, 0.053], ["Ga", 0.9995, 0.833, 0.053], ["Ga", 0.9984, 0.3335, 0.0535], ["N", 0.0, 0.5, 0.0662], ["N", 0.1667, 0.8333, 0.0662], ["N", 0.0, 0.0, 0.0662], ["N", 0.1667, 0.3333, 0.0662], ["N", 0.3333, 0.6667, 0.0662], ["N", 0.3333, 0.1667, 0.0662], ["N", 0.5, 0.5, 0.0662], ["N", 0.6667, 0.8333, 0.0662], ["N", 0.5, 0.0, 0.0662], ["N", 0.6667, 0.3333, 0.0662], ["N", 0.8333, 0.6667, 0.0662], ["N", 0.8333, 0.1667, 0.0662], ["Ga", 0.0, 0.5, 0.1062], ["Ga", 0.1667, 0.8333, 0.1062], ["Ga", 0.0, 0.0, 0.1062], ["Ga", 0.1667, 0.3333, 0.1062], ["Ga", 0.3333, 0.6667, 0.1062], ["Ga", 0.3333, 0.1667, 0.1062], ["Ga", 0.5, 0.5, 0.1062], ["Ga", 0.6667, 0.8333, 0.1062], ["Ga", 0.5, 0.0, 0.1062], ["Ga", 0.6667, 0.3333, 0.1062], ["Ga", 0.8333, 0.6667, 0.1062], ["Ga", 0.8333, 0.1667, 0.1062], ["N", 0.1667, 0.6667, 0.1193], ["N", 0.3333, 1.0, 0.1193], ["N", 0.1667, 0.1667, 0.1193], ["N", 0.3333, 0.5, 0.1193], ["N", 0.5, 0.8333, 0.1193], ["N", 0.5, 0.3333, 0.1193], ["N", 0.6667, 0.6667, 0.1193], ["N", 0.8333, 1.0, 0.1193], ["N", 0.6667, 0.1667, 0.1193], ["N", 0.8333, 0.5, 0.1193], ["N", 0.0, 0.8333, 0.1193], ["N", 1.0, 0.3333, 0.1193], ["Ga", 0.1667, 0.6667, 0.1593], ["Ga", 0.3333, 1.0, 0.1593], ["Ga", 0.1667, 0.1667, 0.1593], ["Ga", 0.3333, 0.5, 0.1593], ["Ga", 0.5, 0.8333, 0.1593], ["Ga", 0.5, 0.3333, 0.1593], ["Ga", 0.6667, 0.6667, 0.1593], ["Ga", 0.8333, 1.0, 0.1593], ["Ga", 0.6667, 0.1667, 0.1593], ["Ga", 0.8333, 0.5, 0.1593], ["Ga", 0.0, 0.8333, 0.1593], ["Ga", 1.0, 0.3333, 0.1593], ["N", 0.0, 0.5, 0.1724], ["N", 0.1667, 0.8333, 0.1724], ["N", 0.0, 0.0, 0.1724], ["N", 0.1667, 0.3333, 0.1724], ["N", 0.3333, 0.6667, 0.1724], ["N", 0.3333, 0.1667, 0.1724], ["N", 0.5, 0.5, 0.1724], ["N", 0.6667, 0.8333, 0.1724], ["N", 0.5, 0.0, 0.1724], ["N", 0.6667, 0.3333, 0.1724], ["N", 0.8333, 0.6667, 0.1724], ["N", 0.8333, 0.1667, 0.1724], ["Ga", 0.0, 0.5, 0.2124], ["Ga", 0.1667, 0.8333, 0.2124], ["Ga", 0.0, 0.0, 0.2124], ["Ga", 0.1667, 0.3333, 0.2124], ["Ga", 0.3333, 0.6667, 0.2124], ["Ga", 0.3333, 0.1667, 0.2124], ["Ga", 0.5, 0.5, 0.2124], ["Ga", 0.6667, 0.8333, 0.2124], ["Ga", 0.5, 0.0, 0.2124], ["Ga", 0.6667, 0.3333, 0.2124], ["Ga", 0.8333, 0.6667, 0.2124], ["Ga", 0.8333, 0.1667, 0.2124], ["N", 0.1667, 0.6667, 0.2255], ["N", 0.3333, 1.0, 0.2255], ["N", 0.1667, 0.1667, 0.2255], ["N", 0.3333, 0.5, 0.2255], ["N", 0.5, 0.8333, 0.2255], ["N", 0.5, 0.3333, 0.2255], ["N", 0.6667, 0.6667, 0.2255], ["N", 0.8333, 1.0, 0.2255], ["N", 0.6667, 0.1667, 0.2255], ["N", 0.8333, 0.5, 0.2255], ["N", 0.0, 0.8333, 0.2255], ["N", 1.0, 0.3333, 0.2255], ["H", 0.3333, 1.0, 0.2463], ["H", 0.1667, 0.1667, 0.2463], ["H", 0.3333, 0.5, 0.2463], ["H", 0.5, 0.8333, 0.2463], ["H", 0.6667, 0.6667, 0.2463], ["H", 0.6667, 0.1667, 0.2463], ["H", 0.8333, 0.5, 0.2463], ["H", 0.0, 0.8333, 0.2463], ["H", 1.0, 0.3333, 0.2463], ["O", 0.7938, 0.9138, 0.6527], ["O", 0.7243, 0.6586, 0.6745], ["O", 0.4204, 0.4132, 0.765], ["O", 0.8541, 0.5287, 0.8757], ["O", 0.9928, 0.4957, 0.961], ["O", 0.4245, 0.7125, 0.8176], ["Ge", 0.0619, 0.6322, 0.6342], ["O", 0.1006, 0.9487, 0.8123], ["O", 0.2822, 0.0256, 0.9176], ["O", 0.0078, 0.9646, 0.9603], ["Ge", 0.8442, 0.3339, 0.7863], ["O", 0.1226, 0.5491, 0.9036], ["Zr", 0.7826, 0.6119, 0.8496], ["O", 0.9957, 0.09, 0.8451], ["O", 0.1749, 0.7644, 0.8659], ["Ge", 0.1427, 0.0037, 0.6767], ["Ge", 0.8408, 0.353, 0.6284], ["O", 0.5571, 0.9909, 0.6654], ["Ge", 0.4783, 0.4583, 0.9314], ["Zr", 0.495, 0.8212, 0.9376], ["Zr", 0.2281, 0.4435, 0.8891], ["O", 0.5985, 0.0597, 0.72], ["O", 0.1829, 0.298, 0.8008], ["O", 0.6736, 0.8495, 0.7075], ["O", 0.9348, 0.6032, 0.8255], ["O", 0.7937, 0.224, 0.6548], ["O", 0.5941, 0.8827, 0.761], ["O", 0.5953, 0.4273, 0.8555], ["O", 0.8867, 0.2454, 0.8117], ["Ge", 0.1685, 0.1389, 0.732], ["O", 0.5396, 0.6408, 0.9228], ["O", 0.6893, 0.3392, 0.9643], ["O", 0.166, 0.3093, 0.6111], ["O", 0.7122, 0.3686, 0.7985], ["O", 0.5069, 0.2141, 0.7595], ["O", 0.8142, 0.382, 0.7044], ["Zr", 0.3142, 0.9486, 0.8834], ["O", 0.2609, 0.3391, 0.8572], ["Ge", 0.9273, 0.807, 0.942], ["Ge", 0.0529, 0.9707, 0.8451], ["O", 0.0415, 0.37, 0.8679], ["O", 0.3046, 0.1405, 0.61], ["O", 0.3208, 0.6722, 0.9598], ["Ge", 0.4898, 0.6724, 0.6227], ["O", 0.3427, 0.672, 0.6102], ["Zr", 0.6767, 0.024, 0.6315], ["O", 0.9705, 0.4983, 0.7749], ["O", 0.6402, 0.8541, 0.9634], ["O", 0.5704, 0.0859, 0.8058], ["Ge", 0.25, 0.3814, 0.7702], ["Ge", 0.0136, 0.9282, 0.7816], ["O", 0.1961, 0.7428, 0.7938], ["Ge", 0.6698, 0.7776, 0.676], ["O", 0.1492, 0.0282, 0.7591], ["Zr", 0.513, 0.776, 0.8538], ["O", 0.7824, 0.191, 0.7643], ["O", 0.4186, 0.2238, 0.8153], ["Ge", 0.8297, 0.3348, 0.9496], ["O", 0.9452, 0.7468, 0.7753], ["Ge", 0.9018, 0.8597, 0.6336], ["O", 0.1396, 0.2737, 0.7434], ["O", 0.1002, 0.7649, 0.6107], ["Ge", 0.0124, 0.6543, 0.7924], ["Zr", 0.3575, 0.8445, 0.6762], ["O", 0.0217, 0.7407, 0.9247], ["Ge", 0.543, 0.2244, 0.794], ["Zr", 0.7239, 0.4823, 0.6893], ["Zr", 0.3907, 0.261, 0.8531], ["O", 0.7983, 0.3175, 0.915], ["Ge", 0.6226, 0.0772, 0.8406], ["O", 0.6038, 0.8689, 0.8988], ["O", 0.3119, 0.3767, 0.9164], ["O", 0.1949, 0.6853, 0.6579], ["O", 0.0121, 0.4783, 0.6114], ["O", 0.4746, 0.9442, 0.8588], ["O", 0.4501, 0.4558, 0.9656], ["O", 0.0644, 0.0261, 0.7061], ["O", 0.3535, 0.1611, 0.9653], ["O", 0.854, 0.201, 0.9624], ["O", 0.8967, 0.5161, 0.6505], ["Ge", 0.1786, 0.1708, 0.6236], ["O", 0.5891, 0.2988, 0.6762], ["O", 0.0073, 0.0132, 0.6121], ["O", 0.4699, 0.1719, 0.8786], ["O", 0.9215, 0.8098, 0.856], ["O", 0.812, 0.672, 0.9632], ["O", 0.683, 0.9627, 0.8297], ["O", 0.1384, 0.5176, 0.8264], ["O", 0.3396, 0.223, 0.7192], ["O", 0.5027, 0.5307, 0.6121], ["O", 0.7176, 0.228, 0.8582], ["O", 0.3315, 0.8221, 0.9155], ["Zr", 0.0647, 0.2833, 0.8327], ["O", 0.5287, 0.0099, 0.6095], ["Ge", 0.3276, 0.01, 0.9502], ["O", 0.6517, 0.7007, 0.8663], ["Zr", 0.68, 0.1967, 0.69], ["O", 0.843, 0.8304, 0.9132], ["O", 0.2168, 0.0459, 0.8617], ["O", 0.1777, 0.1556, 0.6588], ["O", 0.2642, 0.5462, 0.7717], ["O", 0.616, 0.4642, 0.7234], ["Ge", 0.4774, 0.3347, 0.741], ["Ge", 0.6771, 0.7595, 0.901], ["Ge", 0.5602, 0.8907, 0.7266], ["O", 0.4769, 0.9878, 0.9598], ["O", 0.3583, 0.6252, 0.8733], ["O", 0.8815, 0.9698, 0.7825], ["O", 0.5897, 0.4177, 0.9143], ["O", 0.5058, 0.7178, 0.6582], ["O", 0.1977, 0.8471, 0.965], ["Ge", 0.261, 0.6298, 0.8019], ["O", 0.8313, 0.1886, 0.6088], ["O", 0.8214, 0.7198, 0.6121], ["Zr", 0.1469, 0.671, 0.9353], ["O", 0.3945, 0.7866, 0.7116], ["Zr", 0.6715, 0.3341, 0.8882], ["Zr", 0.7335, 0.0203, 0.7868], ["Zr", 0.0511, 0.5662, 0.8618], ["O", 0.6379, 0.8334, 0.6094], ["O", 0.0145, 0.8569, 0.6584], ["O", 0.274, 0.9642, 0.6822], ["O", 0.7013, 0.3489, 0.6114]]}, "definitions": "The barrier for holes is the channel's valence edge less the insulator's, and that for electrons is the insulator's conduction edge less the channel's. By our own rule, the glass's valence edge passes over one filled level for every 20 anions, which in oxides usually puts it 0.2 to 0.7 eV under the highest, and with nitrogen can put it further. Its conduction edge passes over up to as many empty levels that are spread over fewer than ten atoms.", "run_times": ["r²SCAN and HSE06 on the channel's crystal (4 atoms): 11 s on 16 vCPUs (Intel Xeon).", "melt, quench and vibrations of the glass with PET-MAD, 6 runs (105 atoms): 1,312 to 3,438 s each on 4 vCPUs (AMD EPYC, Intel Xeon).", "r²SCAN relaxation of the glass in the DFT code, 6 runs (105 atoms): 125 to 722 s each on 16 vCPUs (AMD EPYC, Intel Xeon).", "levels of the glass in the DFT code, once with HSE06 and twice with dielectric-dependent PBE0, 6 runs (105 atoms): 249 to 643 s each on 16 vCPUs (AMD EPYC, Intel Xeon).", "melt and quench of the insulator on the channel with PET-MAD, 10 runs (291 atoms): 781 to 3,903 s each on 16 vCPUs (AMD EPYC, Intel Xeon).", "r²SCAN relaxation of the stack in the DFT code, 10 runs (381 atoms): 329 to 921 s each on 16 vCPUs (AMD EPYC, Intel Xeon)."]}